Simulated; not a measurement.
{"formula": "Ca3SiO5", "space_group": "R3m", "property": "thermal expansion", "method": {"name": "harmonic phonons by finite displacements in r²SCAN", "program": "Our DFT code for the forces and phonopy 4.13 for the interpolation, with our own scripts for the force constants and sums", "known_error": "In our tests of r²SCAN, 11 of 136 crystals with a measured structure had an imaginary mode, and in 7 crystals whose lowest mode was at 20i to 73i cm⁻¹, VASP's lay within 9 cm⁻¹ of it."}, "notes": ["Wavevectors q are in the reciprocal axes of the conventional cell.", "The remaining notes are on the crystal's structure and ground state.", "The gap in r²SCAN is typically 20 to 30% too narrow, by our tests."], "caution": "Some of these results are doubtful; see the notes after them.", "values": {"mean_linear_expansion_at_300_K_1e-6_per_K": null}, "structure": {"cell": {"a": 7.028, "c": 25.459}, "sites": [["Ca", "9b", 0.158, 0.842, 0], ["Ca", "9b", 0.1745, 0.8255, 0.5463], ["Ca", "9b", 0.1749, 0.8251, 0.7792], ["Si", "3a", 0, 0, 0.2274], ["Si", "3a", 0, 0, 0.4492], ["Si", "3a", 0, 0, 0.6609], ["O", "3a", 0, 0, 0.0656], ["O", "3a", 0, 0, 0.2909], ["O", "3a", 0, 0, 0.3862], ["O", "3a", 0, 0, 0.5955], ["O", "3a", 0, 0, 0.8141], ["O", "3a", 0, 0, 0.9413], ["O", "9b", 0.1256, 0.8744, 0.6833], ["O", "9b", 0.2061, 0.7939, 0.8747], ["O", "9b", 0.2084, 0.7916, 0.1393]], "relaxed_in": "r²SCAN", "starting_structure": "a calculated one from the Materials Project"}, "ground_state": {"method": "r²SCAN", "program": "our DFT code", "energy_above_hull_meV_per_atom": 60, "magnetic_order": "none"}, "notes_on_the_results": {"notes": ["No expansion was calculated, since the quasi-harmonic approximation needs every phonon to be real.", "There are imaginary modes at 2 of the 4 wavevectors that were calculated. The lowest calculated mode is 40i cm⁻¹ at q = (0, 1/2, 1). It has 78% of its kinetic energy on O and 19% on Ca. O moves furthest. So the crystal would distort at 0 K, unless zero-point motion prevents it. Heat can make such a structure stable, which harmonic phonons can't show.", "The remaining notes are on the crystal's structure and ground state.", "Another structure of this formula, one from the Materials Project in space group P-1, lies 44 meV per atom below the crystal."]}, "run_times": {"this_property": ["Our DFT code, r²SCAN single point (27 atoms, 32 k-points): 20 s on 4 vCPUs (AMD EPYC).", "Our DFT code, r²SCAN single point, 159 runs: from 8 s (27 atoms, 32 k-points) to 31 s (54 atoms, 16 k-points) on 16 vCPUs (AMD EPYC), summing to 46 min.", "Our DFT code, r²SCAN DFPT permittivity and Born charges with their ground state (27 atoms, 36 k-points, further k-points of its own for the field's response): 22 s on 16 vCPUs (AMD EPYC).", "phonopy, phonon spectrum and thermal properties from given force constants (27 atoms): 8 s on 4 vCPUs (AMD EPYC).", "phonopy, phonon density of states from given force constants (27 atoms): 4 s on 4 vCPUs (AMD EPYC).", "Together these used 12 vCPU-hours."]}}